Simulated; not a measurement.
{"formula": "BaGa2Ge2O8", "space_group": "P2_1/c", "property": "relaxed structure and ground state", "method": {"name": "r²SCAN", "program": "dft", "in_general": "The crystal is relaxed with density functional theory in a plane-wave PAW code, using r²SCAN, a meta-GGA functional, with spin. DFT starts from a learned potential's guess (PET-MAD or PET-OMat) where that lies near the starting structure, and from the starting structure too where the guess goes far. A few collinear magnetic orders are tried wherever a moment survives, and the relaxation keeps the starting symmetry unless such an order lowers it. All this is at 0 K, for perfectly ordered crystals, without zero-point energy, spin–orbit coupling, a Hubbard U or long-range dispersion forces."}, "values": {"volume_Å3_per_atom": 15.78, "density_g_per_cm3": 4.45, "formation_energy_eV_per_atom": -2.213, "cohesive_energy_eV_per_atom": 5.15, "band_gap_eV": 4.12, "least_direct_gap_eV": 4.12, "magnetic_order": "none"}, "structure": {"cell": {"a": 8.794, "b": 9.954, "c": 9.372, "beta": 90.32}, "sites": [["Ba", "4e", 0.2499, 0.0879, 0.1087], ["Ga", "4e", 0.0712, 0.6919, 0.0615], ["Ga", "4e", 0.4328, 0.0798, 0.7288], ["Ge", "4e", 0.0628, 0.0835, 0.7355], ["Ge", "4e", 0.4386, 0.6961, 0.065], ["O", "4e", 0.006, 0.0771, 0.3027], ["O", "4e", 0.0587, 0.6336, 0.6257], ["O", "4e", 0.0629, 0.1916, 0.5898], ["O", "4e", 0.2447, 0.0879, 0.8137], ["O", "4e", 0.2609, 0.6433, 0.0065], ["O", "4e", 0.4297, 0.1906, 0.5746], ["O", "4e", 0.4411, 0.6363, 0.624], ["O", "4e", 0.4928, 0.0896, 0.2992]], "relaxed_in": "r²SCAN", "starting_structure": "a measured one from the Crystallography Open Database", "before_relaxation": {"space_group": "P2_1/c", "cell": {"a": 8.77, "b": 9.903, "c": 9.349, "beta": 90.36}, "sites": [["Ba", "4e", 0.2498, 0.0882, 0.1088], ["Ga", "4e", 0.07, 0.6933, 0.0609], ["Ga", "4e", 0.433, 0.0795, 0.7306], ["Ge", "4e", 0.0633, 0.0821, 0.7352], ["Ge", "4e", 0.4376, 0.6963, 0.0633], ["O", "4e", 0.0068, 0.0789, 0.3026], ["O", "4e", 0.058, 0.6343, 0.6239], ["O", "4e", 0.0625, 0.1928, 0.589], ["O", "4e", 0.2442, 0.0867, 0.8146], ["O", "4e", 0.2581, 0.6471, 0.0056], ["O", "4e", 0.4311, 0.1907, 0.5769], ["O", "4e", 0.442, 0.6352, 0.6218], ["O", "4e", 0.4938, 0.0883, 0.301]]}}, "measured": ["Measured at an unlisted temperature: a = 8.770 Å, b = 9.903 Å, c = 9.349 Å and β = 90.36° (Calleri and Gazzoni, Acta Crystallographica B 32, 1196, 1976; COD 2106905). The relaxed volume is 1.0% larger. In the measured cell, the relaxed fractional coordinates put every atom within 0.05 Å of its measured place."], "notes_on_the_results": {"notes": ["Relaxed BaGa₂Ge₂O₈: space group P2_1/c, 52 atoms in the primitive cell, 15.78 Å³ per atom, 4.45 g/cm³", "Neighbours: Ba has 7 O at 2.73 to 2.82 Å [2 more O at 3.51 to 3.53 Å]. Ga1 and Ga2 have 4 O at 1.81 to 1.85 Å [GaO₄ tetrahedron, angles 100 to 117°]. Ge1 and Ge2 have 4 O at 1.73 to 1.76 Å [GeO₄ tetrahedron, angles 102 to 115°]. O1, O2, O3, O4, O6, O7 and O8 have 1 Ge at 1.74 to 1.76 Å, 1 Ga at 1.82 to 1.85 Å (Ge–O–Ga 122 to 130°) and 1 Ba at 2.73 to 2.82 Å. O5 has 1 Ge at 1.73 Å and 1 Ga at 1.81 Å (Ge–O–Ga 131°). The shortest Ga–Ge distance is 3.15 Å, Ba–Ge 3.56 Å and Ba–Ga 3.58 Å.", "Formation energy: −2.213 eV per atom, from bcc Ba (space group Im-3m), α-Ga (space group Cmce), Ge (space group Fd-3m) and O₂ molecules.", "Magnetism: no moments survive from a start with parallel spins.", "Band gap (r²SCAN): 4.12 eV, direct, at Γ."]}, "run_times": {"this_calculation": ["The learned potential PET-MAD, first guess at the structure, which DFT may not use (52 atoms): 20 s on 4 vCPUs (AMD EPYC).", "r²SCAN single point, 2 runs (52 atoms): 20 s (54 k-points) and 44 s (16 k-points, spin-polarised) on 16 vCPUs.", "r²SCAN relaxation (52 atoms, 16 k-points, 5 steps): 51 s on 16 vCPUs (Intel Xeon).", "r²SCAN single point with band energies, 2 runs (52 atoms, 16 k-points): 23 s (bands at 5 k-points) and 2.5 min (bands at 59 k-points) on 16 vCPUs (Intel Xeon).", "Together these used 79 vCPU-minutes."]}}